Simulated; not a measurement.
{"formula": "Ti3SnC", "space_group": "Cmcm", "property": "surface energy and work function", "of": {"face": "(0 1 0)", "termination": "Sn, with 2 Ti at 1.45 Å beneath it as cut"}, "method": {"name": "r²SCAN on a slab", "program": "dft", "known_error": "In our r²SCAN tests, work functions were 0.2 eV too low on average and up to 0.7 (37 faces of 16 crystals), and five elements' mean surface energies within 21% of measurement; compounds' are untested."}, "notes": ["The surface stress is rough: in our test on one face of a metal, it went from 0.8 to 1.9 N/m with the mesh and the thickness.", "The cut parts a slightly buckled plane of atoms, and a face that ends in the whole plane can have very different values.", "The cut breaks 37.0 Ti–Sn (2.86 to 3.26 Å) and 14.8 Ti–Ti (3.47 Å) bonds per nm², for the two new faces together.", "The slab is bare and stoichiometric. A learned potential (PET-OMat) chose its cut and starting positions, from which r²SCAN relaxed it. A reconstruction may have been missed, and no other thickness was tried.", "The values leave out spin–orbit coupling."], "structure": {"cell": {"a": 3.175, "b": 11.408, "c": 8.516}, "sites": [["Ti", "4c", 0, 0.0304, 0.25], ["Ti", "8f", 0, 0.3823, 0.0391], ["Sn", "4c", 0, 0.7448, 0.25], ["C", "4a", 0, 0, 0]], "relaxed_in": "r²SCAN", "starting_structure": "a calculated one from the Alexandria database", "slab": {"atoms": 30, "thickness_A": 17.1, "surface_cell": {"a": 3.18, "b": 8.52, "gamma": 90.0}}}, "values": {"surface_energy_J_per_m2": 1.81, "work_function_eV": 4.64, "tensile_surface_stress_averaged_over_directions_N_per_m": 2.9, "outer_atoms_move_out_from_slab_middle_A": {"Sn": 0.07}}, "ground_state": {"method": "r²SCAN", "program": "dft", "energy_above_hull_meV_per_atom": 0, "magnetic_order": "none"}, "notes_on_the_results": {"notes": ["Another cut of this face gives 1.73 J/m²."]}, "run_times": {"this_property": ["The learned potential PET-OMat, first guess at the structure, which DFT may not use (10 atoms): 8 s on 4 vCPUs (Intel Xeon).", "The learned potential PET-OMat, screening and relaxations of candidate slabs, 3 runs (at most 112 atoms): from 29 s (1 face) to 4.0 min (14 faces) on 16 vCPUs, summing to 5.3 min.", "r²SCAN relaxation in a fixed cell, 5 runs (cell with vacuum): from 23 s (30 atoms, 60 k-points, 4 steps) to 92 s (30 atoms, 48 k-points, 6 steps) on 16 vCPUs, summing to 4.5 min.", "r²SCAN single point, 8 runs: from 21 s (10 atoms, 1,440 k-points) to 89 s (30 atoms, 108 k-points, cell with vacuum) on 16 vCPUs (AMD EPYC), summing to 6.2 min.", "Together these used 4.3 vCPU-hours.", "These runs were for 5 cuts of its faces together."]}}